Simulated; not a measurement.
{"formula": "SrSn2Cl6·5H2O", "space_group": "C2/c", "property": "point defect", "of": {"defect": "N on O's site", "site": ["O", "8f", 0.1822, 0.0737, 0.3152]}, "method": {"name": "HSE06 supercell at one k-point, with the atoms held where r²SCAN+rVV10 left them after a search in PBEsol, and corrected for its size", "program": "VASP 6.6.1, with our DFT code for the band gap and the permittivities, and pydefect 0.10.1 for the correction"}, "notes": ["Charges from +1 to −1 were calculated, in a supercell of 96 atoms whose images lie 10.6 Å apart. There, at one mean-value k-point, away from Γ, VASP relaxed 13 defect structures with PBEsol, and then, with r²SCAN+rVV10, the best at each charge that the defect held. A relaxation stops, often at its first step in the second functional, once it is predicted to gain under 4 meV more in the first or 8 meV in the second, and that gain is counted. One that runs out of steps may have up to 50 meV left. The size correction (after Kumagai and Oba) uses a static permittivity of 9.8 to 15.2 by axis. Of three sites it is on the one that is lowest at a charge of −1, by 0.30 and 1.19 eV in PBEsol. Its other charges were started only there, and on another site its levels may differ.", "Only the nearest neighbours are listed, so longer bonds may be left out.", "The remaining notes are on the crystal's structure and ground state.", "The gap in r²SCAN+rVV10 is typically 20 to 30% too narrow, by our tests."], "caution": "Some of these results are doubtful; see the notes after them.", "values": {"host_band_gap_eV": 4.82, "stable_charges": [1, -1], "transition_levels": [{"charges": "+1/-1", "above_valence_band_eV": 1.72, "below_conduction_band_eV": 3.11}]}, "structure": {"cell": {"a": 14.737, "b": 11.898, "c": 8.95, "beta": 115.77}, "sites": [["Sr", "4e", 0, 0.0076, 0.25], ["Sn", "8f", 0.1331, 0.3954, 0.9806], ["O", "4e", 0, 0.218, 0.25], ["O", "8f", 0.0757, 0.0911, 0.5627], ["O", "8f", 0.1822, 0.0737, 0.3152], ["H", "8f", 0.0573, 0.2673, 0.2741], ["H", "8f", 0.0567, 0.1702, 0.5439], ["H", "8f", 0.1489, 0.0936, 0.6241], ["H", "8f", 0.1861, 0.117, 0.2259], ["H", "8f", 0.2226, 0.1152, 0.4157], ["Cl", "8f", 0.0576, 0.3668, 0.5935], ["Cl", "8f", 0.1416, 0.1739, 0.9634], ["Cl", "8f", 0.1909, 0.3592, 0.3004]], "relaxed_in": "r²SCAN+rVV10", "starting_structure": "a calculated one from the Materials Project"}, "ground_state": {"method": "r²SCAN+rVV10", "program": "our DFT code", "energy_above_hull_meV_per_atom": 2, "magnetic_order": "none"}, "notes_on_the_results": {"notes": ["VASP then ran HSE06 on three of the defect's structures and on the perfect cell, with the atoms held. Those are the states that were stable in r²SCAN or might become so, and the hybrid hasn't tested any other charge. The valence-band top is the perfect cell's highest level, moved by r²SCAN's step from its k-point to the true top, and the gap of 4.8 eV is HSE06's by our DFT code. These values leave out spin–orbit coupling, which narrows the ground state's gap by 0.09 eV.", "As the Fermi level rises through the gap, the defect's charge goes from +1 to −1. (+1/−1) lies 1.72 eV above the valence-band top and 3.11 eV below the conduction-band bottom. It takes more than one electron at once (negative U), and there the charge 0 lies 0.41 eV higher.", "Counting from the valence-band top, the study from r²SCAN+rVV10's energies, in the same gap, has (+1/−1) at 1.61 eV.", "At a charge of −1, it has 2 H at 1.02 Å, where O had 2 H at 0.97 Å, and one Sn atom has moved 1.0 Å towards the defect's site. At a charge of +1, it has 2 H at 1.03 Å, where O had 2 H at 0.97 Å, and lies 1.3 Å off the site, and one H atom has moved 1.6 Å off its site.", "At a charge of +1 at least one starting structure didn't settle, or rearranged the whole cell, and is left out.", "HSE06 often makes so wide a gap too narrow, by a few tenths of an eV or, in the widest, by over 2 eV, so levels may lie further from one edge or both than is given, and one just inside the true gap may be missed."], "on_the_method": {"known_error": "Only two deep acceptors' levels were checked, which were 0.06 and 0.13 eV deeper than measured."}}, "run_times": {"this_property": ["Our DFT code, r²SCAN single point, 2 runs (48 atoms): 11 s (18 k-points) and 36 s (75 k-points) on 16 vCPUs.", "Our DFT code, r²SCAN single point with band energies, 3 runs (48 atoms, 18 k-points): from 26 s (bands at 45 k-points) to 37 s (bands at 75 k-points) on 16 vCPUs (AMD EPYC), summing to 93 s.", "Our DFT code, HSE06 single point with band energies (48 atoms, 12 k-points, bands at 4 k-points): 3.1 min on 32 vCPUs (AMD EPYC).", "Our DFT code, r²SCAN single point with band energies (48 atoms, 36 k-points, bands at 4 k-points): 13 s on 16 vCPUs (AMD EPYC).", "Our DFT code, r²SCAN DFPT Γ-point phonons, permittivity and Born charges with their ground state (48 atoms, 18 k-points, further k-points of its own for the field's response): 2.3 min on 16 vCPUs (AMD EPYC).", "pydefect, finite-size charge corrections, 15 runs: 2 to 4 s each on 4 vCPUs, summing to 41 s.", "Its runs, timed or not, include those on the perfect crystal, and the semilocal search for the defect's structures."]}}